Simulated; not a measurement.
{"formula": "Sr3In6Sn5", "space_group": "Pmmn", "property": "relaxed structure and formation energy", "method": {"name": "r²SCAN", "program": "dft", "known_error": "On alloys and other crystals with few anions or none in our tests, it missed measured formation enthalpies by 0.05 eV per atom and volumes by 1.5% on average. Its competing phases and elements may have used any of our builds. Put on one zero, their energies agreed within 0.13 meV per atom in nine of ten, but about one magnetic run in fifty ended in another state."}, "notes": ["The values with spin–orbit coupling rest on a further run, with no atom moved. All the others leave it out.", "The hull is built from a list of measured and predicted phases of these elements, in the same method. Most of those were relaxed by a learned potential and then loosely by DFT, which in a few left the potential's cell as it was.", "The states at the Fermi level are averaged over about 0.1 eV.", "A label such as Sr1 counts that element's sites, in the structure's order.", "The formation energy is relative to fcc Sr (ferromagnetic in r²SCAN, unlike the real metal; the moments lower that metal by about 8 meV per Sr atom), tetragonal In and grey Sn.", "Our list of phases has no other structure of this formula, so none was compared.", "r²SCAN puts grey tin, the reference for Sn, about 0.1 eV per atom too far below white tin, the metal (against the real difference in Mehl et al., arXiv:2010.07168). So a metal's formation energy can be about 0.1 eV too high for each Sn atom, as our fit to measured intermetallics also finds, with a wide scatter. That changes its energy above the hull only where elemental Sn is a competing phase."], "caution": "Some of these results are doubtful; see the notes after them.", "structure": {"origin_choice": 2, "cell": {"a": 4.65, "b": 15.687, "c": 11.589}, "sites": [["Sr", "2a", 0.25, 0.25, 0.2419], ["Sr", "4e", 0.25, 0.5835, 0.2491], ["In", "2b", 0.25, 0.75, 0.0266], ["In", "2b", 0.25, 0.75, 0.501], ["In", "4e", 0.25, 0.0919, 0.5158], ["In", "4e", 0.25, 0.5725, 0.8848], ["Sn", "2a", 0.25, 0.25, 0.6696], ["Sn", "4e", 0.25, 0.1152, 0.9723], ["Sn", "4e", 0.25, 0.5826, 0.6364]], "relaxed_in": "r²SCAN", "before_relaxation": {"source": "a calculated one from the Alexandria database", "space_group": "Pmmn", "origin_choice": 2, "cell": {"a": 4.744, "b": 15.97, "c": 11.244}, "sites": [["Sr", "2a", 0.25, 0.25, 0.2443], ["Sr", "4e", 0.25, 0.5684, 0.2517], ["In", "2b", 0.25, 0.75, 0.0301], ["In", "2b", 0.25, 0.75, 0.4743], ["In", "4e", 0.25, 0.0968, 0.5285], ["In", "4e", 0.25, 0.5677, 0.8927], ["Sn", "2a", 0.25, 0.25, 0.7227], ["Sn", "4e", 0.25, 0.1212, 0.9647], ["Sn", "4e", 0.25, 0.5896, 0.631]]}}, "values": {"formation_energy_eV_per_atom": -0.352, "energy_above_hull_meV_per_atom": 65, "cohesive_energy_eV_per_atom": 2.93, "band_gap_eV": 0.0, "states_at_fermi_level_per_eV_per_atom": 0.35, "unenhanced_sommerfeld_coefficient_mJ_per_K2_per_mol_of_atoms": 0.82, "density_g_per_cm3": 6.07, "volume_Å3_per_atom": 30.19, "magnetic_order": "none", "formation_energy_with_spin_orbit_eV_per_atom": -0.354, "band_gap_with_spin_orbit_eV": 0.0, "states_at_fermi_level_with_spin_orbit_per_eV_per_atom": 0.35, "dimensions_of_bonding": 3, "is_polar": false, "nearest_neighbours_Å": {"In–Sn": 2.88, "Sr–Sn": 3.5}, "neighbours": {"Sr1": "6 Sn (2 at 3.77 and 4 at 3.78 Å) and 10 In at 3.78 to 4.03 Å", "Sr2": "6 Sn (2 at 3.50, 2 at 3.62 and 2 at 3.73 Å) and 8 In at 3.58 to 4.22 Å [2 more Sn at 4.47 to 4.49 Å]", "In1": "4 Sn at 3.14 Å, 2 In at 3.23 Å and 4 Sr (2 at 3.67 and 2 at 3.88 Å)", "In2": "4 Sn (2 at 3.05 and 2 at 3.06 Å), 4 In at 3.40 Å and 4 Sr (2 at 3.78 and 2 at 3.92 Å)", "In3": "4 Sn (2 at 2.92, 1 at 3.05 and 1 at 3.07 Å), 4 In (2 at 3.40 and 2 at 3.72 Å) and 4 Sr (2 at 3.58, 1 at 4.03 and 1 at 4.14 Å)", "In4": "4 Sn (1 at 2.88, 2 at 2.93 and 1 at 3.12 Å), 1 In at 3.23 Å and 4 Sr (2 at 3.71 and 2 at 3.91 Å)", "Sn1": "4 In at 3.05 Å and 4 Sr at 3.62 Å", "Sn2": "5 In (2 at 2.93, 1 at 3.12 and 2 at 3.14 Å) and 3 Sr (2 at 3.50 and 1 at 3.77 Å) [1 more Sr at 4.47 Å]", "Sn3": "5 In at 2.88 to 3.07 Å and 4 Sr (2 at 3.73 and 2 at 3.78 Å) [1 more Sr at 4.49 Å]"}, "lowest_mixture_of_other_formulas": [{"formula": "SrInSn", "space_group": "P6_3/mmc", "share_of_atoms": 0.429, "formation_energy_eV_per_atom": -0.633, "structure_is_by_analogy": true}, {"formula": "SrIn4", "space_group": "I4/mmm", "share_of_atoms": 0.357, "formation_energy_eV_per_atom": -0.407, "structure_is_from": "the Materials Project"}, {"formula": "Sn", "share_of_atoms": 0.214}], "energy_above_that_mixture_meV_per_atom": 65}, "notes_on_the_results": {"notes": ["DFT reaches this structure both by itself and after a learned potential has taken the relaxation's first steps. No distortion of lower symmetry was looked for, except any that an order of spins or orbitals brings, so the crystal may be unstable against one.", "The crystal's relaxation moved far from the starting structure.", "No moments survive from a start with parallel spins."]}, "run_times": {"relaxation_and_ground_state": ["The learned potential PET-MAD, first guess at the structure, which DFT may not use (28 atoms): 13 s on 4 vCPUs (AMD EPYC).", "r²SCAN single point, 2 runs (28 atoms, 12 k-points, spin-polarised): 57 to 67 s each on 4 vCPUs (Intel Xeon).", "r²SCAN single point, 6 runs (28 atoms): from 18 s (48 k-points, light settings) to 53 s (144 k-points) on 16 vCPUs (Intel Xeon), summing to 3.4 min.", "r²SCAN relaxation, 5 runs (28 atoms): from 27 s (20 k-points, 8 steps) to 2.0 min (144 k-points, 7 steps) on 16 vCPUs (Intel Xeon), summing to 6.6 min.", "r²SCAN single point with band energies (28 atoms, 60 k-points, bands at 74 k-points): 75 s on 16 vCPUs (Intel Xeon).", "r²SCAN single point with density of states (28 atoms, 30 k-points, 240-point k-mesh for the density of states): 45 s on 16 vCPUs (Intel Xeon).", "r²SCAN+SOC single point with density of states (28 atoms, 30 k-points, 240-point k-mesh for the density of states): 3.2 min on 16 vCPUs (Intel Xeon).", "Together these used 4.2 vCPU-hours."]}}